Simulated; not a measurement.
{"formula": "RhBi3Te", "space_group": "P2_1/m", "property": "electric field gradients and quadrupole couplings", "method": {"name": "r²SCAN+rVV10", "program": "dft", "known_error": "In our tests on 74 crystals, 83 quadrupole couplings of various elements lay typically 10% from the measured ones, and within 25% four times in five, though small ones can be far off."}, "notes": ["The gradients are for atoms at rest. Vzz is the tensor's principal value of largest size. A coupling is the size of eQVzz/h, for the isotope's tabulated quadrupole moment Q (Stone, IAEA, INDC(NDS)-0833, 2021, and for Bi arXiv:2503.19488). A site's number counts its element's sites in the structure's order. The gradients are calculated with harder PAW data than usual, which can change the gradients at elements other than Bi by about a tenth.", "Spin–orbit coupling is left out, which can move the gradients at and beside Bi and Te. In our tests it moved some heavy elements' by next to nothing, and Bi's in Bi₂Se₃ by over half."], "caution": "Some of these results are doubtful; see the notes after them.", "values": {"sites": {"Rh": {"Vzz_1e21_V_per_m2": -2.42, "asymmetry": 0.88}, "Bi1": {"Vzz_1e21_V_per_m2": -52.7, "asymmetry": 0.4, "Vzz_axis": "along c", "isotope": "209Bi", "quadrupole_coupling_size_MHz": 537, "highest_NQR_line_MHz": 88.4}, "Bi2": {"Vzz_1e21_V_per_m2": 45.6, "asymmetry": 0.31, "Vzz_axis": "at 78° to its shortest bond (to Rh)", "isotope": "209Bi", "quadrupole_coupling_size_MHz": 465, "highest_NQR_line_MHz": 76.9}, "Bi3": {"Vzz_1e21_V_per_m2": 53.0, "asymmetry": 0.02, "Vzz_axis": "at 79° to its shortest bond (to Rh)", "isotope": "209Bi", "quadrupole_coupling_size_MHz": 541, "highest_NQR_line_MHz": 90.2}, "Te": {"Vzz_1e21_V_per_m2": -39.4, "asymmetry": 0.6}}}, "structure": {"cell": {"a": 8.153, "b": 4.321, "c": 8.916, "beta": 112.52}, "sites": [["Rh", "2e", 0.0328, 0.25, 0.4083], ["Bi", "2e", 0.1395, 0.25, 0.1516], ["Bi", "2e", 0.1665, 0.25, 0.761], ["Bi", "2e", 0.7321, 0.25, 0.4947], ["Te", "2e", 0.5861, 0.25, 0.824]], "relaxed_in": "r²SCAN+rVV10", "starting_structure": "a calculated one from the Alexandria database"}, "ground_state": {"method": "r²SCAN+rVV10", "program": "dft", "energy_above_hull_meV_per_atom": 105, "magnetic_order": "none"}, "notes_on_the_results": {"notes": ["By Löwdin's projections, Bi1's p orbital along the axis of Vzz holds 1.11 electrons, and the two across it 0.91 each on average; Bi2's p orbital along the axis of Vzz holds 0.89 electrons, and the two across it 1.05 each on average; Bi3's p orbital along the axis of Vzz holds 0.85 electrons, and the two across it 1.04 each on average. These counts move charge from anions to cations, so they compare only between sites with like neighbours, and to about 0.03 electron. In our tests such counts followed large changes of a gradient, but not always those of about 10%.", "At Rh and Te, a coarser mesh of k-points may change the gradient by up to a quarter, or by 0.04 × 10²¹ V/m² where it is small.", "Where the asymmetry is near 1, Vzz's sign and axis say little."]}, "run_times": {"this_property": ["r²SCAN+rVV10 single point with electric field gradients, 2 runs (10 atoms, 800 eV cutoff): 2.1 min (672 k-points) and 3.6 min (1,386 k-points) on 16 vCPUs (Intel Xeon).", "r²SCAN+rVV10 single point (10 atoms, 324 k-points): 31 s on 16 vCPUs (Intel Xeon).", "Together these used 1.7 vCPU-hours."]}}